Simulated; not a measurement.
{"formula": "Nd2Be2SiO7", "space_group": "P-42_1m", "property": "relaxed structure and formation energy", "method": {"name": "r²SCAN", "program": "our DFT code", "known_error": "On compounds of trivalent lanthanides with 4f in the core in our tests, it missed measured volumes by 1.5% and five formation enthalpies by 0.1 eV per atom on average. Its competing phases and elements may have used one too. Put on one zero, their energies agreed within 0.13 meV per atom in nine of ten, but about one magnetic run in fifty ended in another state."}, "notes": ["A learned potential took the relaxation's first steps, and DFT finished it. No distortion of lower symmetry was looked for, except any that an order of spins or orbitals brings, so the crystal may be unstable against one.", "The hull is built from a list of measured and predicted phases of these elements, in the same method. Most of those were relaxed by a learned potential and then loosely by DFT, which in a few left the potential's cell as it was.", "A label such as O1 counts that element's sites, in the structure's order.", "The formation energy is relative to double hcp Nd, hcp Be, diamond Si and O₂ molecules.", "Our list of phases has no other structure of this formula, so none was compared.", "Nd is calculated as trivalent, with its 4f electrons held in the core, so their moment and levels are left out. Its PAW file is pslibrary's, regenerated with an added f projector that was set by agreement with VASP.", "Holding 4f in the core leaves false steps in formation energy from one lanthanide to the next. In our tests against measurement, and relative to La₂O₃, the sesquioxides in plain r²SCAN are bound too weakly by 0.4 eV for each Pr, 0.25 for Nd and 0.1 for Sm, and too strongly by up to 0.1 for Tb to Er and 0.2 for Tm. Gd's and Lu's, with 4f in the valence, are 0.15 and 0.2 too weak on that scale. The steps are smaller in alloys. The energy above the hull mostly cancels these steps. A frozen 4f shell overstates the lanthanides' contraction. In our r²SCAN tests against measured cells, insulators' volumes were typically 2% too large with Pr or Nd and 1 to 2% too small with Dy to Tm, against 0.5% too large with Y, La or Lu.", "The gap in r²SCAN is usually too narrow, but the 4f levels that are left out, above all Pr's and Tb's, can really lie inside a wide gap, and make the real one narrower still."], "structure": {"cell": {"a": 7.471, "c": 4.872}, "sites": [["Nd", "4e", 0.1604, 0.6604, 0.494], ["Be", "4e", 0.365, 0.865, 0.0359], ["Si", "2a", 0, 0, 0], ["O", "2c", 0, 0.5, 0.8312], ["O", "4e", 0.3592, 0.8592, 0.7128], ["O", "8f", 0.0766, 0.1641, 0.8103]], "relaxed_in": "r²SCAN", "before_relaxation": {"source": "a measured one from the Crystallography Open Database", "space_group": "P-42_1m", "cell": {"a": 7.47, "c": 4.864}, "sites": [["Nd", "4e", 0.1611, 0.6611, 0.4952], ["Be", "4e", 0.3663, 0.8663, 0.0358], ["Si", "2a", 0, 0, 0], ["O", "2c", 0, 0.5, 0.83], ["O", "4e", 0.358, 0.858, 0.711], ["O", "8f", 0.078, 0.164, 0.81]]}}, "values": {"formation_energy_eV_per_atom": -3.381, "energy_above_hull_meV_per_atom": 0, "band_gap_eV": 5.63, "gap_is_direct": true, "least_direct_gap_eV": 5.63, "density_g_per_cm3": 5.45, "volume_Å3_per_atom": 11.33, "magnetic_order_without_4f_moments": "none", "dimensions_of_bonding": 3, "is_polar": false, "nearest_neighbours_Å": {"Be–O": 1.57, "Si–O": 1.64, "Nd–O": 2.35}, "neighbours": {"Nd": "8 O at 2.35 to 2.69 Å", "Be": "4 O (1 at 1.57, 1 at 1.58 and 2 at 1.73 Å) [BeO₄ tetrahedron, uneven bonds, angles 103 to 117°]", "Si": "4 O at 1.64 Å [SiO₄ tetrahedron]", "O1": "2 Be at 1.57 Å (131° apart) and 2 Nd at 2.36 Å", "O2": "1 Be at 1.58 Å and 3 Nd (1 at 2.35 and 2 at 2.47 Å)", "O3": "1 Si at 1.64 Å, 1 Be at 1.73 Å and 2 Nd at 2.46 and 2.69 Å"}, "shortest_distances_of_other_pairs_Å": {"Be–Be": 2.85, "Be–Si": 2.91, "Nd–Be": 3.11, "Nd–Nd": 3.39, "Nd–Si": 3.7}, "lowest_mixture_of_other_formulas": [{"formula": "Nd2SiO5", "space_group": "P2_1/c", "share_of_atoms": 0.667, "formation_energy_eV_per_atom": -3.555, "structure_is_from": "the Materials Project"}, {"formula": "BeO", "space_group": "P6_3mc", "share_of_atoms": 0.333, "formation_energy_eV_per_atom": -2.978, "structure_is_from": "the Materials Project"}], "energy_above_that_mixture_meV_per_atom": -18}, "measured": ["Measured at an unlisted temperature: a = 7.470 Å and c = 4.864 Å (Müller and Müller-Buschbaum, Journal of Alloys and Compounds, 1993; COD 2002625). The relaxed volume is 0.2% larger. In the measured cell, the relaxed fractional coordinates put every atom within 0.02 Å of its measured place.", "Measured: volume 11.31 Å³/atom (diffraction)."], "notes_on_the_results": {"notes": ["Through its 8 O, Nd shares a face with 1 Nd, edges with 4 Nd and 3 Be, and corners with 3 Be and 4 Si. Through its 4 O, Be shares edges with 3 Nd, and corners with 3 Nd, 1 Be (Be–O–Be 131°) and 2 Si. Through its 4 O, Si shares corners with 8 Nd and 4 Be.", "The relaxed crystal is itself among the listed phases, one from the Materials Project, and the Materials Project or the COD lists a sample in its space group.", "No moments survive from a start with parallel spins.", "The band gap is direct, at Γ."]}, "run_times": {"relaxation_and_ground_state": ["The learned potential PET-OMat, first guess at the structure, which DFT may not use (24 atoms): 12 s on 4 vCPUs (AMD EPYC).", "Our DFT code, r²SCAN single point, 2 runs (24 atoms): 20 s (45 k-points, spin-polarised) and 23 s (144 k-points) on 4 vCPUs (AMD EPYC).", "Our DFT code, r²SCAN relaxation (24 atoms, 45 k-points, 6 steps): 22 s on 4 vCPUs (AMD EPYC).", "Our DFT code, r²SCAN single point with band energies (24 atoms, 45 k-points, bands at 33 k-points): 10 s on 16 vCPUs (AMD EPYC).", "Our DFT code, r²SCAN single point with band energies (24 atoms, 45 k-points, bands at 3 k-points): 10 s on 4 vCPUs (AMD EPYC).", "Together these used 8.5 vCPU-minutes."]}}